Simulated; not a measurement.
{"formula": "Ge3SiO8", "space_group": "P3_221", "property": "self-trapping of a carrier as a small polaron", "of": {"carrier": "electron"}, "method": {"name": "r²SCAN supercell at one k-point, searched from several distortions in PBEsol, with the carrier's self-interaction avoided by taking its energy from an orbital of the distorted, neutral cell and its forces from a run with a twentieth of it, and corrected for the cell's size", "program": "VASP 6.6.1, with our DFT code for the permittivities, and pydefect 0.10.1 for the correction", "known_error": "In 34 cases in oxides and halides, of which only three were free holes, it agreed with measurement on whether a carrier traps itself."}, "notes": ["A starting distortion around a single atom was calculated for Ge, and for no other element.", "The remaining notes are on the crystal's structure and ground state.", "The gap in r²SCAN is typically 20 to 30% too narrow, by our tests."], "values": {"trapping_energy_eV": 0.0}, "structure": {"cell": {"a": 9.944, "c": 5.6}, "sites": [["Ge", "3a", 0.2703, 0, "2/3"], ["Ge", "6c", 0.2274, 0.73, 0.0142], ["Si", "3a", 0.7774, 0, "2/3"], ["O", "6c", 0.0523, 0.7101, 0.109], ["O", "6c", 0.0579, 0.1987, 0.0944], ["O", "6c", 0.1476, 0.4494, 0.4339], ["O", "6c", 0.1943, 0.5485, 0.9233]], "relaxed_in": "r²SCAN", "starting_structure": "an ordered model of a disordered alloy, made by putting other elements into a structure from the Materials Project or the Crystallography Open Database and relaxing it with the learned potential PET-OMat"}, "ground_state": {"method": "r²SCAN", "program": "our DFT code", "energy_above_hull_meV_per_atom": 51, "magnetic_order": "none"}, "notes_on_the_results": {"notes": ["The supercell has 72 atoms, and its images lie 9.9 Å apart. In that cell, at one mean-value k-point, away from Γ, VASP relaxed three starting distortions with PBEsol, and then with r²SCAN the two lowest that stayed localised and the likeliest that didn't. In r²SCAN, at that k-point, the undistorted cell's lowest empty orbital is 59% on O and 38% on Ge, counting only what lies within spheres about the atoms, which would miss much of it if it is s-like. The electron's level is the energy of the lowest empty orbital of the distorted, neutral cell.", "A localised electron is only metastable, and costs 0.10 eV more than a free one at the conduction-band bottom. So the trapping energy is given as 0, though that cost is within this method's error. Its level lies 2.02 eV below that edge, and the distortion costs 2.12 eV.", "35% of its orbital is on one Ge, with 41% in all on two O nearby. The Ge's 4 bonds to O, of 1.76 Å, lengthen by between 0.06 and 0.19 Å. At one O, the angle between its two bonds closes from 128° to 106°.", "These energies already include pydefect's correction for the cell's small size, mostly for the ions' polarisation beyond it. It lowers the electron's energy by 0.36 eV and deepens its level by 0.69 eV, but those parts depend on the supercell, and only the totals belong to the crystal. The correction uses a high-frequency permittivity of 2.8, and a static permittivity of 5.5 to 5.7 by axis."]}, "run_times": {"this_property": ["Our DFT code, r²SCAN single point (36 atoms, 36 k-points): 34 s on 4 vCPUs (Intel Xeon 6975P-C).", "Our DFT code, r²SCAN DFPT Γ-point phonons, permittivity and Born charges with their ground state (36 atoms, 36 k-points, further k-points of its own for the field's response): 3.3 min on 16 vCPUs (AMD EPYC).", "pydefect, finite-size charge corrections, 5 runs: 2 to 6 s each on 4 vCPUs (Intel Xeon), summing to 20 s."]}}